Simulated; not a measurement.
{"formula": "Tl3In3CrCl8", "space_group": "C2/m", "property": "electric field gradients and quadrupole couplings", "method": {"name": "r²SCAN+U+rVV10 (U = 1 eV on Cr)", "program": "dft", "known_error": "In our tests on 74 crystals, none a known magnet or with a U, 83 quadrupole couplings lay typically 10% from the measured ones, but small ones can be far off, and in four salts with nearly degenerate d orbitals Fe's Mössbauer splittings were mostly 1.6 to 3 times too large."}, "notes": ["The gradients are for atoms at rest. Vzz is the tensor's principal value of largest size. A coupling is the size of eQVzz/h, for the isotope's tabulated quadrupole moment Q (Stone, IAEA, INDC(NDS)-0833, 2021). A site's number counts its element's sites in the structure's order.", "Spin–orbit coupling is left out, which can move the gradients at and beside Tl and In. In our tests it moved some heavy elements' by next to nothing, and Bi's in Bi₂Se₃ by over half.", "We haven't compared a gradient at Tl1 and Tl2 with measurement, so the known error doesn't cover it.", "The gradients are those of the magnetic state, whose order, uneven filling of the orbitals or slight distortion can give a site a gradient or an asymmetry that the structure's symmetry forbids. Where it makes a site's atoms differ, the largest is given. An NQR line leaves out the hyperfine field of that order, which would split it.", "The remaining notes are on the crystal's structure and ground state.", "In our tests on five chlorides and bromides, the gap in r²SCAN with a U was up to 1.5 eV too narrow.", "r²SCAN+U+rVV10 can choose the wrong magnetic order, or give one to a crystal that really has none.", "With a U, an order of the d orbitals can distort a crystal far more than it really does."], "caution": "The crystal's structure or ground state is in some doubt; see the notes after the results.", "structure": {"cell": {"a": 15.334, "b": 8.822, "c": 8.841, "beta": 125.1}, "sites": [["Tl", "2a", 0, 0, 0], ["Tl", "4f", 0.25, 0.25, 0.5], ["In", "2d", 0, 0.5, 0.5], ["In", "4e", 0.25, 0.25, 0], ["Cr", "2c", 0, 0, 0.5], ["Cl", "4i", 0.2282, 0, 0.7311], ["Cl", "4i", 0.2511, 0, 0.2494], ["Cl", "8j", 0.0001, 0.1957, 0.6947]], "relaxed_in": "r²SCAN+U+rVV10 (U = 1 eV on Cr)", "starting_structure": "a calculated one from the Alexandria database"}, "values": {"sites": {"Tl1": {"Vzz_1e21_V_per_m2": 10.4, "asymmetry": 0.22}, "Tl2": {"Vzz_1e21_V_per_m2": 8.08, "asymmetry": 0.61}, "In1": {"Vzz_1e21_V_per_m2": 4.06, "asymmetry": 0.13, "isotope": "115In", "quadrupole_coupling_size_MHz": 75.8, "highest_NQR_line_MHz": 12.6}, "In2": {"Vzz_1e21_V_per_m2": 3.4, "asymmetry": 0.65, "isotope": "115In", "quadrupole_coupling_size_MHz": 63.5, "highest_NQR_line_MHz": 10.2}, "Cr": {"Vzz_1e21_V_per_m2": -7.08, "asymmetry": 0.01, "isotope": "53Cr", "quadrupole_coupling_size_MHz": 25.7, "highest_NQR_line_MHz": 12.8}, "Cl1": {"Vzz_1e21_V_per_m2": -0.6, "asymmetry": 0.08, "Vzz_axis": "towards a neighbouring Cr", "isotope": "35Cl", "quadrupole_coupling_size_MHz": 1.19, "highest_NQR_line_MHz": 0.596}, "Cl2": {"Vzz_1e21_V_per_m2": 0.59, "asymmetry": 0.1, "Vzz_axis": "along its bonds to In and Tl", "isotope": "35Cl", "quadrupole_coupling_size_MHz": 1.17, "highest_NQR_line_MHz": 0.583}, "Cl3": {"Vzz_1e21_V_per_m2": 4.99, "asymmetry": 0.04, "Vzz_axis": "towards a neighbouring Cr", "isotope": "35Cl", "quadrupole_coupling_size_MHz": 9.85, "highest_NQR_line_MHz": 4.93}}}, "ground_state": {"method": "r²SCAN+U+rVV10", "program": "dft", "energy_above_hull_meV_per_atom": 93, "magnetic_order": "antiferromagnetic", "kind_of_order_is_decided_in_this_method": false}, "notes_on_the_results": {"notes": ["By Löwdin's projections, Cl1's p orbital along the axis of Vzz holds 1.89 electrons, and the two across it 1.81 each on average; Cl2's p orbital along the axis of Vzz holds 1.80 electrons, and the two across it 1.80 each on average; Cl3's p orbital along the axis of Vzz holds 1.79 electrons, and the two across it 1.83 each on average. These counts move charge from anions to cations, so they compare only between sites with like neighbours, and to about 0.03 electron. In our tests an imbalance of under 0.2 electron followed the gradient poorly.", "The remaining notes are on the crystal's structure and ground state.", "The crystal's relaxation began in space group R-3m with 15 atoms in the primitive cell, and didn't keep that symmetry.", "The magnetic order is undecided, since the lowest states are too close to rank with confidence. The spins lie 8.8 Å or more apart and hardly couple, so they would be paramagnetic at all but the lowest temperatures.", "The gap depends on the order: in r²SCAN+U+rVV10 and on the same k-points, another state, with a net moment of 4.0 μB per formula unit, has a gap that is 0.16 eV narrower.", "The electrons with a U may settle in several states, and this is the lowest that a search found in this cell."]}, "run_times": {"this_property": ["r²SCAN+U+rVV10 single point with electric field gradients (30 atoms, 54 k-points, spin-polarised): 2.9 min on 16 vCPUs (Intel Xeon).", "r²SCAN+U+rVV10 single point (30 atoms, 54 k-points, spin-polarised): 2.4 min on 16 vCPUs (Intel Xeon).", "Together these used 84 vCPU-minutes."]}}